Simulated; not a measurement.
{"formula": "BaAg2ZrF8", "space_group": "P2/m", "property": "dielectric response", "method": {"name": "r²SCAN perturbation theory, at 0 K", "program": "dft"}, "notes": ["The indices and the reflectance, at normal incidence, hold well below the gap and above the vibrations, and the polarisability is by Clausius and Mossotti's relation. A single permittivity is a mean over directions, and the single index and the reflectance follow from the mean electronic permittivity. The principal indices are listed lowest first, and the birefringence is their spread.", "Tensors have x along a and y in the plane of a and b, and a Born tensor is that of the atom at its site's listed position, with a row for each direction of the field. An element's sites are numbered in the structure's order.", "The listed frequencies are harmonic, at Γ and transverse, with each degenerate set given once, and a negative one is imaginary. Stability away from Γ wasn't calculated.", "The remaining notes are on the crystal's structure and ground state.", "r²SCAN puts Cu's and Ag's filled d levels too high, so such a compound's gap is typically 1 to 2 eV too narrow, and can close."], "caution": "Some of these results are doubtful; see the notes after them.", "structure": {"cell": {"a": 4.416, "b": 7.892, "c": 5.602, "beta": 95.54}, "sites": [["Ag", "2i", 0, 0.247, 0], ["Ba", "1g", 0.5, 0, 0.5], ["Zr", "1h", 0.5, 0.5, 0.5], ["F", "2m", 0.0205, 0, 0.7549], ["F", "2n", 0.1058, 0.5, 0.284], ["F", "4o", 0.399, 0.3045, 0.7149]], "relaxed_in": "r²SCAN", "starting_structure": "a calculated one from the Alexandria database"}, "values": {"static_permittivity": null, "electronic_permittivity": 2.54, "ionic_permittivity": null, "refractive_index": 1.59, "principal_refractive_indices": [1.575, 1.6, 1.608], "birefringence": 0.033, "reflectance_below_the_gap": 0.052, "electronic_polarisability_Å3_per_formula_unit": 15.7, "static_permittivity_tensor": null, "electronic_permittivity_tensor": [[2.5, 0, 0.04], [0, 2.58, 0], [0.04, 0, 2.54]], "born_charges_e": [{"site": "Ag", "mean": 1.35, "tensor": [[1.09, 0, -0.16], [0, 1.54, 0], [-0.22, 0, 1.42]]}, {"site": "Ba", "mean": 2.69, "tensor": [[3.02, 0, 0.05], [0, 2.72, 0], [0.08, 0, 2.33]]}, {"site": "Zr", "mean": 4.84, "tensor": [[4.7, 0, 0.25], [0, 5.0, 0], [0.47, 0, 4.81]]}, {"site": "F1", "mean": -1.28, "tensor": [[-1.33, 0, 0], [0, -1.27, 0], [0.03, 0, -1.23]]}, {"site": "F2", "mean": -1.27, "tensor": [[-1.57, 0, -0.6], [0, -0.9, 0], [-0.57, 0, -1.32]]}, {"site": "F3", "mean": -1.28, "tensor": [[-1.02, -0.19, 0.3], [-0.2, -1.61, 0.45], [0.24, 0.48, -1.22]]}], "infrared_active_frequencies_cm-1": [-104, 47, 59, 77, 80, 111, 137, 147, 162, 183, 212, 228, 236, 250, 265, 412, 473, 497], "permittivity_that_each_adds": null, "other_optical_frequencies_cm-1": [45, 69, 100, 104, 119, 160, 198, 211, 218, 277, 281, 332, 435, 448, 557], "highest_polar_longitudinal_frequency_cm-1": 565}, "ground_state": {"method": "r²SCAN", "program": "dft", "energy_above_hull_meV_per_atom": 98, "magnetic_order": "none"}, "notes_on_the_results": {"notes": ["The static permittivity is too unsure to count as a result. A vibration at Γ is imaginary, at 104i cm⁻¹, so in r²SCAN the crystal would distort, unless zero-point motion or heat holds it. The ions' response holds only at a minimum. Moving the atoms along the vibration at 104i cm⁻¹ would lower the space group to Pm. From the electrons and the real vibrations alone, the static permittivity would be 7.77 along b, and from 6.82 to 12.5 in the plane of a and c, with a mean of 9.04. That leaves out a polar vibration that came out imaginary or at zero, so a real crystal's value may be far higher for a field along that vibration's dipole.", "The lowest optical vibration's kinetic energy is 77% F and 22% Zr, and the highest one's 100% F.", "By site, the lowest vibration's kinetic energy is 59% F2, 22% Zr and 18% F3.", "The structure's symmetry forbids piezoelectricity."], "on_the_method": {"known_error": "In our tests against measurements, in r²SCAN, electronic permittivities under 5, in transition metals' compounds, were typically 10% off (4 crystals)."}}, "run_times": {"this_property": ["r²SCAN DFPT Γ-point phonons, permittivity and Born charges with their ground state (12 atoms, 84 k-points, further k-points of its own for the field's response): 1.7 min on 16 vCPUs (Intel Xeon)."]}}